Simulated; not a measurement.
{"formula": "SnGeTe2", "space_group": "R3m", "property": "surface energy and band edges", "of": {"face": "(0 0 0 1)", "terminations": ["Te, with Ge at 1.43 Å beneath it as cut", "Sn, with Te at 1.71 Å beneath it as cut"]}, "method": {"name": "r²SCAN+rVV10 on a slab", "program": "dft"}, "notes": ["The cut breaks no bond between nearest neighbours.", "The slab's two sides differ, so its energy and stress are their means, and any pair of numbers is in the order of the terminations.", "The slab is bare and stoichiometric. A learned potential (PET-OMat) chose its cut.", "The values leave out spin–orbit coupling.", "The remaining notes are on the crystal's structure and ground state.", "With spin–orbit coupling a gap in r²SCAN+rVV10 is usually too narrow, so it needn't be nearer the real one than the gap without."], "caution": "Some of these results are doubtful; see the notes after them.", "structure": {"cell": {"a": 4.184, "c": 24.708}, "sites": [["Sn", "3a", 0, 0, 0], ["Ge", "3a", 0, 0, 0.1752], ["Te", "3a", 0, 0, 0.5974], ["Te", "3a", 0, 0, 0.7841]], "relaxed_in": "r²SCAN+rVV10", "starting_structure": "a calculated one from the Alexandria database", "slab": {"atoms": 12, "thickness_A": 24.7, "surface_cell": {"a": 4.18, "b": 4.18, "gamma": 120.0}}}, "values": {"mean_surface_energy_J_per_m2": null, "ionisation_energy_eV": null, "electron_affinity_eV": null}, "ground_state": {"method": "r²SCAN+rVV10", "program": "dft", "energy_above_hull_meV_per_atom": 63, "magnetic_order": "none"}, "notes_on_the_results": {"notes": ["As cut, the slab seems to have an electric field inside, from a polar cut or from charge that passes between its sides, and it wasn't relaxed. Another termination of this face needn't have one. Such a field tilts a slab's levels, and makes its energy depend on its thickness. So its figures are unreliable, and none is given as a value.", "The remaining notes are on the crystal's structure and ground state.", "Another structure of this formula, one from Alexandria in space group R-3m, lies 27 meV per atom below the crystal.", "In r²SCAN+rVV10, a gap as narrow as this crystal's is often half the real one, or less."], "on_the_method": {"known_error": "None applies, since it gives no value."}}, "run_times": {"this_property": ["The learned potential PET-OMat, first guess at the structure, which DFT may not use (4 atoms): 12 s on 4 vCPUs (AMD EPYC).", "The learned potential PET-OMat, screening and relaxations of candidate slabs, 6 runs (at most 128 atoms): from 32 s (1 face) to 2.8 min (12 faces) on 16 vCPUs, summing to 7.1 min.", "r²SCAN+rVV10 single point, 16 runs: from 13 s (4 atoms, 245 k-points) to 2.0 min (4 atoms, 1,729 k-points) on 4 vCPUs (AMD EPYC), summing to 11 min.", "r²SCAN+rVV10 single point, 33 runs: from 14 s (12 atoms, 169 k-points, cell with vacuum) to 4.5 min (56 atoms, 42 k-points, cell with vacuum) on 16 vCPUs, summing to 50 min.", "r²SCAN+rVV10 relaxation in a fixed cell, 3 runs (cell with vacuum): from 51 s (28 atoms, 18 k-points, 6 steps) to 78 s (28 atoms, 36 k-points, 6 steps) on 16 vCPUs (AMD EPYC), summing to 3.1 min.", "r²SCAN+rVV10 single point with band energies (28 atoms, 78 k-points, bands at 21 k-points, cell with vacuum): 1.7 min on 16 vCPUs (AMD EPYC).", "r²SCAN+rVV10 single point with band energies (4 atoms, 196 k-points, bands at 1 k-point): 8 s on 4 vCPUs (AMD EPYC).", "HSE06 single point with band energies (4 atoms, 196 k-points, bands at 7 k-points): 33 s on 16 vCPUs (AMD EPYC).", "HSE06 single point (20 atoms, 15 k-points, cell with vacuum): 12 min on 16 vCPUs (AMD EPYC).", "Together these used 21 vCPU-hours.", "These runs were for 13 cuts of its faces together."]}}